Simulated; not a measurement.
{"material": "amorphous Si₂₉Te₃₉S₃₂", "family": "selector and phase-change alloys", "design": {"base": "Te", "second": "Si", "second_percent": 29, "third": "S", "third_percent": 32, "fourth": null, "fourth_percent": 0}, "nominal_atomic_percent": {"S": 32.0, "Si": 29.0, "Te": 39.0}, "method": "A learned potential (a NEP) cooled 6 melts of about 100 atoms (starting temperature 1200 K) at 0.7 K/ps, under 0.3 GPa, and another, PET-MAD, annealed them. r²SCAN+rVV10 then relaxed each glass's atoms and volume at 0 K. The melts were cooled under a load, which was chosen to bring six trial glasses near their measured densities. So fast a quench leaves more disorder than a real glass has, and the composition may really crystallise or unmix. VASP then calculated the cells in r²SCAN+rVV10 at one k-point, without spin. A learned potential proposes how the ions follow a strain or a field, and directions in which it slides are pinned. That can leave one cell's modulus a fifth too high. The moduli are Voigt's averages, an upper bound. Neighbours are counted within 0.4 Å of the sum of their covalent radii but not across four-membered rings, and their means are over the atoms. The mean bond length averages each kind of bond's median. The formation energy is from the elements' crystals and molecules, with no correction. The electrons' responses are plain r²SCAN's. The spectrum is of independent electrons on a finer mesh, with the empty bands raised by HSE06's shift. Tauc's line is fitted where α is 100,000 to 400,000 per cm. The index is at 1550 nm, from that spectrum alone. The index leaves out the defects' absorption, below the Tauc gap or under 0.25 eV in r²SCAN. A nearly gapless cell's index can be a fifth from the others'.", "check_against_measurements": {"summary": "Against measurements on chalcogenide films and glasses, this method's mean error, and its root-mean-square error in a change, were: density 3% low and 4% (32 cases, and 1 with no value); Young's modulus 14% low and 20% (32 cases); index 7% high and 11% (18 cases); dielectric constant κ 4% high and 24% (8 cases, and 2 with no value); Tauc gap 22% low and 29% (27 cases). Over amorphous materials of all sorts, they were 1% high and 2% for 50 bond lengths, and 1% high and 13% for 53 coordination numbers. Between like materials the Tauc gap did no better than predicting no change. There were too few cases to judge dielectric constant κ. No formation energy or thermal conductivity was compared.", "properties": {"density": {"bar": "met", "least_change_taken_as_resolved": "10%"}, "Young's modulus": {"bar": "missed, with an error in a change of 20%, against a bar of 13% and 44% for predicting no change", "least_change_taken_as_resolved": "22%"}, "refractive index": {"bar": "missed, with an error in a change of 11%, against a bar of 3.5% and 22% for predicting no change", "least_change_taken_as_resolved": "13%"}, "mean bond length": {"bar": "missed, with an error in a change of 2.7% among films, against a bar of 2% and 22% for predicting no change", "least_change_taken_as_resolved": "4%"}, "mean coordination number": {"bar": "missed, with an error in a change of 13% (15% among films), against a bar of 10% and 69% for predicting no change", "least_change_taken_as_resolved": "17%"}}, "failed": {"Tauc gap, between like materials": "an error in a change of 29%, against a bar of 9% and 24% for predicting no change"}}, "remarks": ["Tauc's line is fitted to the cells' mean r²SCAN spectrum of independent electrons, raised by that much, where α is 100,000 to 400,000 cm⁻¹."], "density_g_per_cm3": {"mean": 3.466, "standard_error": 0.019, "cells": 6}, "youngs_modulus_gpa": {"mean": 14.145, "standard_error": 0.566, "cells": 6}, "refractive_index": {"mean": 2.429, "standard_error": 0.031, "cells": 4}, "static_dielectric_constant": {"mean": 7.699, "standard_error": 0.284, "cells": 2}, "tauc_gap_ev": {"mean": 1.382, "standard_error": 0.116, "cells": 4}, "mean_coordination": {"mean": 2.597, "standard_error": 0.008, "cells": 6}, "mean_bond_length_angstrom": {"mean": 2.364, "standard_error": 0.002, "cells": 6}, "formation_energy_ev_per_atom": {"mean": -0.287, "standard_error": 0.003, "cells": 6}, "neighbours": {"S": {"Si": {"number": 1.995, "median_distance_angstrom": 2.143}}, "Si": {"S": {"number": 2.201, "median_distance_angstrom": 2.143}, "Si": {"number": 0.264, "median_distance_angstrom": 2.35}, "Te": {"number": 1.534, "median_distance_angstrom": 2.523}}, "Te": {"Si": {"number": 1.141, "median_distance_angstrom": 2.523}, "Te": {"number": 0.897, "median_distance_angstrom": 2.768}}}, "spectrum": {"note": "Near and below the gap it includes the defect states that so fast a quench leaves.", "photon_energy_ev": [0.4, 0.9, 1.4, 1.9, 2.4, 2.9, 3.4, 3.9, 4.4], "epsilon_2": [0.0, 0.0, 0.064, 0.68, 2.242, 3.76, 4.537, 5.021, 5.516]}, "notes_on_the_results": {"remarks": ["Cell 2 gave no response to a field. Its Born charges missed their sum rule by over 0.1 e an atom, as a stalled run's can, and it is left out.", "Cell 3 gave no response to a field. The electrons didn't reach self-consistency.", "HSE06's highest filled and lowest empty levels at Γ, which may be a defect's, lie 1.76, 1.10, 1.52, 1.49 eV apart in the cells. It puts the six levels on each side of the gap 0.51 eV further apart, on average, than r²SCAN does.", "The cells' own indices are 2.357, 2.486, 2.394, 2.478, and those cells' mean density is 3.477 g/cm³."]}, "run_times": ["melt and quench on a learned NEP in LAMMPS, and an anneal on PET-MAD-S 1.6, 6 runs (100 atoms): 636 to 685 s each on 4 vCPUs (Intel Xeon).", "r²SCAN+rVV10 relaxation in VASP, 6 runs (100 atoms): 364 to 888 s each on 16 vCPUs (AMD EPYC, Intel Xeon).", "r²SCAN response to a field in VASP, 3 runs (100 atoms): 1,116 to 6,728 s each on 16 vCPUs (AMD EPYC, Intel Xeon).", "r²SCAN+rVV10 force constants in VASP, 2 runs (100 atoms): 586 to 594 s each on 16 vCPUs (Intel Xeon).", "r²SCAN+rVV10 elastic constants in VASP, 6 runs (100 atoms): 955 to 1,982 s each on 16 vCPUs (AMD EPYC, Intel Xeon).", "HSE06 levels in VASP, 4 runs (100 atoms): 148 to 274 s each on 16 vCPUs (AMD EPYC, Intel Xeon).", "r²SCAN optical spectrum in VASP, 4 runs (100 atoms): 477 to 952 s each on 16 vCPUs (AMD EPYC, Intel Xeon).", "r²SCAN response to a field in VASP, with no result: 6,300 s on 16 vCPUs (Intel Xeon)."]}